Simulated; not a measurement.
{"material": "Hf₂Si on 4H-SiC(0001)", "family": "contacts to silicon carbide", "design": {"semiconductor": "4H-SiC", "face": "(0001)", "contact": "Hf2Si"}, "name": "Hf₂Si on 4H-SiC(0001)", "semiconductor": "4H-SiC", "semiconductor_face": "(0001)", "contact": "Hf2Si", "contact_structure": "CuAl₂ type", "contact_space_group": "I4/mcm", "spin": "none, so any magnetic order is left out", "terminating_element": null, "segregated_element": null, "method": "Periodic cells of alternating semiconductor and contact, each with two interfaces and its own orientation of the contact, which takes the strain. The learned potential PET-MAD chose each cell's endings and arrangement. Our DFT code then relaxed all but the semiconductor's middle in r²SCAN (PAW, 480 eV). A barrier joins r²SCAN's Fermi level to the bulk's HSE06 band edges through the electrostatic potential in that middle, with spin–orbit coupling in the valence edge. It is the named face's, and the interface energy is the mean of that face's and the opposite one's. The interface energy is against the bulk semiconductor and the strained contact, whose strain energy is the learned potential's, at the chemical potentials given, which are in the middle of any range that is left free, and against the pure element for any added atoms. That with no reservoir has each cell at the potentials that favour it least, of those that the two crystals allow. A relaxation has settled once its forces are under 0.12 eV/Å and the next step promises under 0.03 eV, or once they are under 0.35 eV/Å and two steps have gained under 0.03 eV.", "check_against_measurements": {"summary": "This method failed its comparison with measurements on such contacts. Against 8 published barriers of cleanly laid or reacted contacts on bare 6H-SiC, it was 0.39 eV off (root mean square), and 0.18 eV too high on average. Seven more, on oxygen-covered 3C-SiC, were 0.71 eV too low. Over all 15, the difference between two contacts was 0.51 eV off, which is worse than the 0.41 eV of predicting none, and had the right sign in only 12 of 23 pairs that differ by 0.2 eV or more. Most compounds, and interface energies, are unchecked. The calculated gaps are 0.11 to 0.14 eV under the measured ones in Hara's thesis (Kyoto University). So these values are this method's, and aren't known to be a real contact's.", "properties": {}}, "notes": ["on this polar face the barrier is rough, as the potential's slope in the semiconductor's middle is followed in a straight line to the face", "every interface is clean and at 0 K; the search lets the outer 3 to 4 Å of each crystal mix, which for a reactive metal can take up most or all of the contact, as that may be only 11 Å thick", "the search is short and can miss the lowest arrangement, and the barriers have no image lowering or band bending", "the k-mesh is shifted to leave out the zone's centre, so states at a band's very edge aren't sampled; a negative barrier means that the Fermi level lies in the band, and its size is rough", "VASP supplied the band edges' small steps from the k-mesh to the true extrema, and the spin–orbit shift", "the search could add or remove outer atoms, so the element that meets the contact needn't be the one that usually ends this face"], "electron_barrier_eV": 1.09, "hole_barrier_eV": 2.05, "hse06_band_gap_eV": 3.14, "interface_energy_J_per_m2": 1.8, "interface_energy_with_no_reservoir_J_per_m2": 2.0, "values_are": "means over the cells", "cells_without_a_result": 0, "barrier_standard_error_eV": 0.19, "barrier_standard_error_is": "from the 0.27 eV by which such a contact's cells usually scatter", "chemical_potentials_against_the_elements_eV": {"Si": -0.36, "C": -0.36, "Hf": -1.01}, "cells": [{"contact_face": "(110)", "contact_strains_percent": [3.0, -0.5], "area_angstrom2": 24.6, "formula": "C25Hf14Si30", "electron_barrier_eV": 0.92, "hole_barrier_eV": 2.22, "interface_energy_J_per_m2": 1.77, "rough_electron_barrier_at_the_opposite_face_eV": 0.99, "k_mesh": [6, 6, 1], "largest_force_eV_per_angstrom": 0.077, "relaxation_settled": true, "thickest_mixed_layer_angstrom": 0.0, "contact_atoms": 20, "contact_atoms_over_3.6_angstrom_from_the_semiconductors": 12, "structure_from_the_learned_potential": {"lattice_angstrom": [[0.0, 5.327, 0.0], [-4.614, -2.664, 0.0], [0.919, 2.309, 35.758]], "species": ["Hf", "Hf", "Hf", "C", "C", "C", "Si", "Si", "Si", "C", "C", "C", "Si", "Si", "Si", "C", "C", "C", "Si", "Si", "Si", "C", "C", "C", "Si", "Si", "Si", "C", "C", "C", "Si", "Si", "Si", "C", "C", "C", "Si", "Si", "Si", "C", "C", "C", "Si", "Si", "Si", "C", "C", "C", "Si", "Si", "Si", "C", "Hf", "Hf", "Hf", "Si", "Si", "Hf", "Hf", "Hf", "Hf", "Si", "Si", "Hf", "Hf", "Hf", "Hf", "Si", "Si"], "cartesian_positions_angstrom": [[-4.619, 0.888, -13.249], [-3.059, 3.525, -12.02], [-1.549, 0.915, -12.019], [-3.048, -0.02, -10.408], [-4.617, -2.63, -10.408], [-1.566, 2.648, -10.393], [-1.494, 4.416, -9.753], [-4.611, -0.839, -9.754], [-3.124, 1.748, -9.751], [-1.534, 4.435, -7.871], [-4.614, -0.883, -7.871], [-3.084, 1.769, -7.871], [-1.538, 0.886, -7.243], [-3.077, 3.549, -7.243], [-4.616, 0.886, -7.224], [-1.538, 0.887, -5.355], [-3.076, -1.776, -5.355], [-4.614, 0.887, -5.344], [-4.614, -0.89, -4.721], [-1.539, 4.439, -4.721], [-3.075, 1.776, -4.721], [-4.614, -0.888, -2.836], [-1.538, 4.44, -2.836], [-3.076, 1.776, -2.836], [-3.076, 0.0, -2.205], [0.0, 0.0, -2.205], [-1.538, 2.664, -2.205], [-3.076, 0.0, -0.312], [0.0, 0.0, -0.312], [-1.538, 2.664, -0.312], [-4.614, -0.888, 0.312], [-1.538, 4.44, 0.312], [-3.076, 1.776, 0.312], [-4.614, -0.888, 2.199], [-1.538, 4.44, 2.199], [-3.076, 1.776, 2.199], [-1.538, 0.888, 2.83], [-3.076, -1.776, 2.83], [-4.614, 0.888, 2.83], [-1.536, 0.899, 4.736], [-3.083, -1.78, 4.73], [-4.606, 0.886, 4.736], [-4.609, -0.884, 5.363], [-1.543, 4.439, 5.309], [-3.072, 1.778, 5.362], [-1.552, 4.432, 7.165], [-3.084, 1.785, 7.285], [-4.609, -0.899, 7.286], [-0.068, 5.288, 7.838], [-1.534, 2.705, 7.862], [-3.036, -0.018, 7.866], [-0.284, 5.166, 9.653], [-2.914, 1.833, 10.032], [-4.494, -0.77, 10.033], [-1.435, 4.504, 11.339], [-3.702, 0.54, 12.339], [-1.388, 1.86, 12.34], [-3.69, 3.204, 13.188], [-2.122, 0.46, 14.636], [-0.666, 3.266, 14.636], [-3.699, 3.198, 16.093], [-3.698, 0.534, 16.946], [-1.392, 1.865, 16.946], [-1.39, 4.531, 17.804], [-4.422, -0.875, 19.252], [-2.971, 1.941, 19.253], [-1.394, 4.528, 20.757], [-1.392, 1.865, 21.537], [-3.698, 0.533, 21.536]]}, "structure_relaxed_in_r2scan": {"lattice_angstrom": [[0.0, 5.327, 0.0], [-4.614, -2.664, 0.0], [0.959, 2.337, 35.745]], "species": ["Hf", "Hf", "Hf", "C", "C", "C", "Si", "Si", "Si", "C", "C", "C", "Si", "Si", "Si", "C", "C", "C", "Si", "Si", "Si", "C", "C", "C", "Si", "Si", "Si", "C", "C", "C", "Si", "Si", "Si", "C", "C", "C", "Si", "Si", "Si", "C", "C", "C", "Si", "Si", "Si", "C", "C", "C", "Si", "Si", "Si", "C", "Hf", "Hf", "Hf", "Si", "Si", "Hf", "Hf", "Hf", "Hf", "Si", "Si", "Hf", "Hf", "Hf", "Hf", "Si", "Si"], "cartesian_positions_angstrom": [[-4.665, 0.856, -13.348], [-3.104, 3.499, -12.013], [-1.59, 0.898, -12.012], [-3.043, -0.028, -10.384], [-4.622, -2.623, -10.385], [-1.558, 2.653, -10.414], [-1.498, 4.417, -9.761], [-4.612, -0.84, -9.76], [-3.129, 1.744, -9.766], [-1.525, 4.436, -7.869], [-4.61, -0.876, -7.869], [-3.076, 1.775, -7.876], [-1.532, 0.889, -7.25], [-3.071, 3.555, -7.25], [-4.609, 0.89, -7.229], [-1.536, 0.889, -5.354], [-3.073, -1.775, -5.353], [-4.61, 0.89, -5.342], [-4.611, -0.888, -4.724], [-1.536, 4.441, -4.724], [-3.072, 1.778, -4.724], [-4.614, -0.888, -2.836], [-1.538, 4.44, -2.836], [-3.076, 1.776, -2.836], [-3.076, 0.0, -2.205], [0.0, 0.0, -2.205], [-1.538, 2.664, -2.205], [-3.076, 0.0, -0.312], [0.0, 0.0, -0.312], [-1.538, 2.664, -0.312], [-4.614, -0.888, 0.312], [-1.538, 4.44, 0.312], [-3.076, 1.776, 0.312], [-4.614, -0.888, 2.199], [-1.538, 4.44, 2.199], [-3.076, 1.776, 2.199], [-1.538, 0.888, 2.83], [-3.076, -1.776, 2.83], [-4.614, 0.888, 2.83], [-1.538, 0.892, 4.73], [-3.082, -1.78, 4.719], [-4.61, 0.885, 4.73], [-4.61, -0.887, 5.358], [-1.546, 4.435, 5.321], [-3.073, 1.778, 5.357], [-1.557, 4.429, 7.175], [-3.084, 1.781, 7.263], [-4.612, -0.897, 7.266], [-0.066, 5.289, 7.84], [-1.535, 2.698, 7.884], [-3.044, -0.013, 7.885], [-0.289, 5.161, 9.656], [-2.914, 1.866, 10.105], [-4.463, -0.789, 10.103], [-1.414, 4.514, 11.374], [-3.694, 0.557, 12.372], [-1.367, 1.857, 12.375], [-3.66, 3.216, 13.206], [-2.12, 0.461, 14.672], [-0.666, 3.268, 14.67], [-3.701, 3.197, 16.102], [-3.698, 0.532, 16.964], [-1.394, 1.865, 16.966], [-1.39, 4.531, 17.815], [-4.424, -0.888, 19.263], [-2.982, 1.948, 19.265], [-1.388, 4.534, 20.766], [-1.385, 1.869, 21.536], [-3.698, 0.536, 21.532]]}}, {"contact_face": "(112)", "contact_strains_percent": [0.3, -0.5], "area_angstrom2": 49.2, "formula": "C54Hf22Si68", "electron_barrier_eV": 1.25, "hole_barrier_eV": 1.88, "interface_energy_J_per_m2": 1.82, "rough_electron_barrier_at_the_opposite_face_eV": 1.01, "k_mesh": [6, 4, 1], "largest_force_eV_per_angstrom": 0.106, "relaxation_settled": true, "thickest_mixed_layer_angstrom": 0.1, "contact_atoms": 34, "contact_atoms_over_3.6_angstrom_from_the_semiconductors": 20, "structure_from_the_learned_potential": {"lattice_angstrom": [[0.0, 5.327, 0.0], [-9.227, 0.0, 0.0], [-0.125, -1.904, 36.061]], "species": ["Hf", "Hf", "Si", "Si", "Hf", "Hf", "Si", "Si", "Si", "Hf", "Hf", "C", "C", "C", "C", "C", "C", "Si", "Si", "Si", "Si", "Si", "Si", "C", "C", "C", "C", "C", "C", "Si", "Si", "Si", "Si", "Si", "Si", "C", "C", "C", "C", "C", "C", "Si", "Si", "Si", "Si", "Si", "Si", "C", "C", "C", "C", "C", "C", "Si", "Si", "Si", "Si", "Si", "Si", "C", "C", "C", "C", "C", "C", "Si", "Si", "Si", "Si", "Si", "Si", "C", "C", "C", "C", "C", "C", "Si", "Si", "Si", "Si", "Si", "Si", "C", "C", "C", "C", "C", "C", "Si", "Si", "Si", "Si", "Si", "Si", "C", "C", "C", "C", "C", "C", "Si", "Si", "Si", "Si", "Si", "Si", "C", "C", "C", "C", "C", "C", "Si", "Si", "Si", "Si", "Si", "Si", "Si", "Hf", "Hf", "Si", "Si", "Hf", "Hf", "Si", "Si", "Hf", "Hf", "Hf", "Hf", "Hf", "Si", "Si", "Hf", "Hf", "Hf", "Hf", "Si", "Si", "Hf", "Hf", "Hf"], "cartesian_positions_angstrom": [[-7.634, 4.725, -14.464], [-4.682, 4.727, -14.454], [-8.415, 2.08, -14.44], [-3.899, 2.083, -14.435], [-1.542, 0.703, -13.827], [-6.156, 2.288, -12.696], [-8.61, 0.65, -12.253], [-3.697, 0.648, -12.25], [-6.166, 4.992, -12.172], [-9.225, 3.34, -12.15], [-3.08, 3.337, -12.147], [-1.54, 2.684, -10.434], [-9.154, 5.282, -10.423], [-3.151, 5.283, -10.423], [-4.627, 2.664, -10.427], [-7.679, 2.663, -10.426], [-6.154, 5.284, -10.298], [-1.539, 4.46, -9.81], [-9.223, 1.745, -9.786], [-3.085, 1.745, -9.785], [-6.154, 1.772, -9.775], [-7.662, 4.396, -9.702], [-4.644, 4.398, -9.704], [-1.539, 4.454, -7.909], [-0.003, 1.775, -7.895], [-3.074, 1.775, -7.894], [-6.152, 1.777, -7.88], [-7.692, 4.43, -7.838], [-4.613, 4.43, -7.839], [-0.009, 3.55, -7.247], [-3.068, 3.55, -7.248], [-1.538, 0.891, -7.252], [-7.691, 0.888, -7.239], [-4.614, 0.888, -7.239], [-6.152, 3.542, -7.215], [-9.234, 3.548, -5.356], [-1.538, 0.887, -5.36], [-6.151, 3.55, -5.334], [-7.69, 0.89, -5.349], [-3.069, 3.549, -5.356], [-4.613, 0.89, -5.35], [-7.694, 4.439, -4.722], [-9.229, 1.774, -4.723], [-4.609, 4.439, -4.722], [-6.152, 1.774, -4.717], [-1.538, 4.44, -4.723], [-3.074, 1.774, -4.723], [-7.69, 4.44, -2.836], [-9.227, 1.776, -2.836], [-4.614, 4.44, -2.836], [-6.152, 1.776, -2.836], [-1.538, 4.44, -2.836], [-3.076, 1.776, -2.836], [-6.152, 5.327, -2.205], [-7.69, 2.664, -2.205], [-3.076, 5.327, -2.205], [-4.614, 2.664, -2.205], [0.0, 0.0, -2.205], [-1.538, 2.664, -2.205], [-6.152, 5.327, -0.312], [-7.69, 2.664, -0.312], [-3.076, 5.327, -0.312], [-4.614, 2.664, -0.312], [0.0, 0.0, -0.312], [-1.538, 2.664, -0.312], [-7.69, 4.44, 0.312], [-9.227, 1.776, 0.312], [-4.614, 4.44, 0.312], [-6.152, 1.776, 0.312], [-1.538, 4.44, 0.312], [-3.076, 1.776, 0.312], [-7.69, 4.44, 2.199], [-9.227, 1.776, 2.199], [-4.614, 4.44, 2.199], [-6.152, 1.776, 2.199], [-1.538, 4.44, 2.199], [-3.076, 1.776, 2.199], [-9.227, 3.552, 2.83], [-1.538, 0.888, 2.83], [-6.152, 3.552, 2.83], [-7.69, 0.888, 2.83], [-3.076, 3.552, 2.83], [-4.614, 0.888, 2.83], [-9.224, 3.555, 4.721], [-1.538, 0.896, 4.724], [-6.152, 3.547, 4.734], [-7.683, 0.887, 4.736], [-3.08, 3.554, 4.723], [-4.619, 0.885, 4.739], [-7.688, 4.435, 5.353], [-9.221, 1.781, 5.341], [-4.618, 4.432, 5.356], [-6.15, 1.778, 5.369], [-1.538, 4.444, 5.325], [-3.082, 1.781, 5.346], [-1.538, 4.443, 7.195], [-9.214, 1.783, 7.229], [-3.08, 1.781, 7.239], [-7.688, 4.436, 7.256], [-4.618, 4.428, 7.261], [-6.148, 1.785, 7.292], [-1.529, 2.676, 7.828], [-3.064, 5.323, 7.837], [-0.017, 5.331, 7.84], [-6.153, 5.327, 7.883], [-7.698, 2.666, 7.908], [-4.6, 2.66, 7.922], [-1.516, 2.682, 9.688], [-3.051, 5.311, 9.703], [-0.042, 5.329, 9.71], [-6.158, 5.333, 9.79], [-7.702, 2.672, 9.855], [-4.576, 2.658, 9.895], [-2.964, 1.731, 10.358], [-4.584, 4.496, 10.376], [-7.732, 4.495, 10.37], [-0.056, 1.747, 10.397], [-1.544, 4.426, 10.458], [-6.157, 1.759, 10.469], [-1.974, 1.329, 12.551], [-7.76, 2.634, 12.538], [-4.638, 2.603, 12.556], [-8.503, 5.276, 12.592], [-4.026, 5.225, 12.66], [-1.625, 3.997, 13.26], [-6.268, 5.365, 14.137], [-8.574, 3.961, 14.824], [-3.956, 3.963, 14.858], [-0.206, 1.294, 14.823], [-3.165, 1.29, 14.958], [-6.264, 2.582, 15.537], [-1.657, 4.089, 16.379], [-4.854, 0.038, 17.111], [-8.577, 2.691, 17.087], [-3.979, 2.716, 17.139], [-7.725, 0.03, 17.089], [-1.663, 1.31, 17.801], [-6.285, 2.83, 18.676], [-0.219, 4.096, 19.362], [-3.971, 1.429, 19.378], [-8.589, 1.424, 19.366], [-3.113, 4.101, 19.38], [-6.282, 0.056, 20.096], [-1.667, 1.532, 20.952]]}, "structure_relaxed_in_r2scan": {"lattice_angstrom": [[0.0, 5.327, 0.0], [-9.227, 0.0, 0.0], [-0.115, -1.923, 36.06]], "species": ["Hf", "Hf", "Si", "Si", "Hf", "Hf", "Si", "Si", "Si", "Hf", "Hf", "C", "C", "C", "C", "C", "C", "Si", "Si", "Si", "Si", "Si", "Si", "C", "C", "C", "C", "C", "C", "Si", "Si", "Si", "Si", "Si", "Si", "C", "C", "C", "C", "C", "C", "Si", "Si", "Si", "Si", "Si", "Si", "C", "C", "C", "C", "C", "C", "Si", "Si", "Si", "Si", "Si", "Si", "C", "C", "C", "C", "C", "C", "Si", "Si", "Si", "Si", "Si", "Si", "C", "C", "C", "C", "C", "C", "Si", "Si", "Si", "Si", "Si", "Si", "C", "C", "C", "C", "C", "C", "Si", "Si", "Si", "Si", "Si", "Si", "C", "C", "C", "C", "C", "C", "Si", "Si", "Si", "Si", "Si", "Si", "C", "C", "C", "C", "C", "C", "Si", "Si", "Si", "Si", "Si", "Si", "Si", "Hf", "Hf", "Si", "Si", "Hf", "Hf", "Si", "Si", "Hf", "Hf", "Hf", "Hf", "Hf", "Si", "Si", "Hf", "Hf", "Hf", "Hf", "Si", "Si", "Hf", "Hf", "Hf"], "cartesian_positions_angstrom": [[-7.638, 4.735, -14.459], [-4.669, 4.738, -14.452], [-8.403, 2.096, -14.457], [-3.903, 2.1, -14.453], [-1.538, 0.711, -13.869], [-6.154, 2.312, -12.72], [-8.638, 0.662, -12.261], [-3.666, 0.663, -12.259], [-6.157, 4.997, -12.201], [-9.224, 3.341, -12.168], [-3.082, 3.344, -12.165], [-1.539, 2.685, -10.427], [-9.156, 5.283, -10.429], [-3.148, 5.284, -10.428], [-4.624, 2.653, -10.413], [-7.681, 2.653, -10.414], [-6.153, 5.284, -10.32], [-1.538, 4.455, -9.808], [-9.227, 1.745, -9.788], [-3.077, 1.745, -9.787], [-6.152, 1.768, -9.774], [-7.658, 4.395, -9.714], [-4.648, 4.396, -9.714], [-1.538, 4.457, -7.903], [-0.004, 1.773, -7.891], [-3.073, 1.773, -7.89], [-6.152, 1.774, -7.876], [-7.689, 4.432, -7.842], [-4.615, 4.431, -7.842], [-0.007, 3.551, -7.25], [-3.07, 3.551, -7.249], [-1.538, 0.891, -7.248], [-7.689, 0.888, -7.242], [-4.615, 0.888, -7.242], [-6.152, 3.542, -7.22], [-9.234, 3.549, -5.354], [-1.538, 0.887, -5.353], [-6.152, 3.549, -5.336], [-7.691, 0.89, -5.348], [-3.07, 3.549, -5.354], [-4.613, 0.89, -5.348], [-7.693, 4.439, -4.723], [-9.229, 1.775, -4.723], [-4.611, 4.439, -4.723], [-6.152, 1.775, -4.719], [-1.538, 4.439, -4.723], [-3.075, 1.775, -4.723], [-7.69, 4.44, -2.836], [-9.227, 1.776, -2.836], [-4.614, 4.44, -2.836], [-6.152, 1.776, -2.836], [-1.538, 4.44, -2.836], [-3.076, 1.776, -2.836], [-6.152, 5.327, -2.205], [-7.69, 2.664, -2.205], [-3.076, 5.327, -2.205], [-4.614, 2.664, -2.205], [0.0, 0.0, -2.205], [-1.538, 2.664, -2.205], [-6.152, 5.327, -0.312], [-7.69, 2.664, -0.312], [-3.076, 5.327, -0.312], [-4.614, 2.664, -0.312], [0.0, 0.0, -0.312], [-1.538, 2.664, -0.312], [-7.69, 4.44, 0.312], [-9.227, 1.776, 0.312], [-4.614, 4.44, 0.312], [-6.152, 1.776, 0.312], [-1.538, 4.44, 0.312], [-3.076, 1.776, 0.312], [-7.69, 4.44, 2.199], [-9.227, 1.776, 2.199], [-4.614, 4.44, 2.199], [-6.152, 1.776, 2.199], [-1.538, 4.44, 2.199], [-3.076, 1.776, 2.199], [-9.227, 3.552, 2.83], [-1.538, 0.888, 2.83], [-6.152, 3.552, 2.83], [-7.69, 0.888, 2.83], [-3.076, 3.552, 2.83], [-4.614, 0.888, 2.83], [-9.223, 3.552, 4.717], [-1.539, 0.894, 4.719], [-6.153, 3.545, 4.73], [-7.683, 0.884, 4.732], [-3.082, 3.552, 4.718], [-4.621, 0.883, 4.734], [-7.688, 4.433, 5.356], [-9.22, 1.777, 5.341], [-4.619, 4.43, 5.356], [-6.152, 1.777, 5.371], [-1.538, 4.442, 5.324], [-3.084, 1.778, 5.343], [-1.54, 4.439, 7.187], [-9.217, 1.776, 7.222], [-3.086, 1.775, 7.228], [-7.692, 4.433, 7.255], [-4.62, 4.428, 7.256], [-6.152, 1.781, 7.292], [-1.534, 2.669, 7.818], [-3.063, 5.318, 7.841], [-0.021, 5.325, 7.846], [-6.155, 5.323, 7.888], [-7.706, 2.665, 7.91], [-4.599, 2.66, 7.916], [-1.522, 2.662, 9.657], [-3.05, 5.3, 9.701], [-0.037, 5.311, 9.716], [-6.153, 5.331, 9.789], [-7.71, 2.672, 9.868], [-4.572, 2.661, 9.903], [-2.949, 1.716, 10.362], [-4.584, 4.504, 10.394], [-7.72, 4.503, 10.394], [-0.084, 1.73, 10.395], [-1.544, 4.378, 10.469], [-6.158, 1.756, 10.472], [-1.916, 1.314, 12.554], [-7.764, 2.62, 12.504], [-4.647, 2.595, 12.547], [-8.514, 5.283, 12.629], [-4.027, 5.264, 12.672], [-1.635, 3.976, 13.248], [-6.263, 5.376, 14.153], [-8.565, 3.978, 14.781], [-3.951, 3.994, 14.829], [-0.199, 1.325, 14.855], [-3.154, 1.336, 14.954], [-6.253, 2.59, 15.556], [-1.645, 4.087, 16.356], [-4.832, 0.049, 17.106], [-8.568, 2.703, 17.101], [-3.962, 2.725, 17.14], [-7.719, 0.043, 17.077], [-1.649, 1.314, 17.786], [-6.271, 2.857, 18.654], [-0.198, 4.109, 19.353], [-3.958, 1.444, 19.358], [-8.575, 1.437, 19.345], [-3.105, 4.117, 19.37], [-6.267, 0.078, 20.096], [-1.652, 1.509, 20.975]]}}], "notes_on_the_results": {"notes": ["the search could add or remove atoms at the chemical potentials given, as if from a reservoir, and the interface energy includes what that gained; had the two crystals been their only source, with pure elements left over, the same cells would give 2.00 J/m², or less if those elements reacted in turn"]}, "run_times": ["structure search with the learned potential PET-MAD, 4 runs (69 to 170 atoms): 438 to 881 s each on 16 vCPUs (AMD EPYC, Intel Xeon).", "r²SCAN relaxation in our DFT code, 2 runs (69 to 144 atoms): 115 to 593 s each on 16 vCPUs (AMD EPYC, Intel Xeon).", "r²SCAN single point in our DFT code (69 atoms): 120 s on 16 vCPUs (AMD EPYC).", "r²SCAN single point in our DFT code (144 atoms): 182 s on 16 vCPUs (AMD EPYC)."]}